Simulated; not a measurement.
{"formula": "BAs", "space_group": "P6_3mc", "property": "dielectric response", "method": {"name": "r²SCAN perturbation theory, at 0 K", "program": "dft", "known_error": "In our tests against measurements, in r²SCAN, electronic permittivities of main-group and closed-shell compounds were typically 4% too high (65 crystals), and static ones under 20 were 4% off (85, mostly measured at room temperature)."}, "notes": ["In our tests on crystals that have gaps under 1.5 eV and no Pb or Bi, the electronic permittivity was up to 40% off.", "The indices and the reflectance, at normal incidence, hold well below the gap and above the vibrations, and the polarisability is by Clausius and Mossotti's relation. A single permittivity is a mean over directions, and the single index and the reflectance follow from the mean electronic permittivity. The principal indices are listed lowest first, and the birefringence is their spread.", "Tensors have x along a and y in the plane of a and b.", "The listed frequencies are harmonic, at Γ and transverse, with each degenerate set given once. Stability away from Γ wasn't calculated.", "The static permittivity is for a cell that keeps its shape, so it leaves out any part from a piezoelectric strain.", "The remaining notes are on the crystal's structure and ground state.", "The gap in r²SCAN is typically 20 to 30% too narrow, by our tests."], "caution": "Some of these results are doubtful; see the notes after them.", "structure": {"cell": {"a": 3.366, "c": 5.574}, "sites": [["B", "2b", "1/3", "2/3", 0], ["As", "2b", "1/3", "2/3", 0.3742]], "relaxed_in": "r²SCAN", "starting_structure": "a calculated one from the Alexandria database"}, "values": {"static_permittivity": 9.21, "electronic_permittivity": 9.15, "ionic_permittivity": 0.06, "refractive_index": 3.02, "principal_refractive_indices": [2.99, 2.99, 3.092], "birefringence": 0.102, "reflectance_below_the_gap": 0.253, "electronic_polarisability_Å3_per_formula_unit": 4.77, "static_permittivity_tensor": [[9.0, 0, 0], [0, 9.0, 0], [0, 0, 9.62]], "electronic_permittivity_tensor": [[8.94, 0, 0], [0, 8.94, 0], [0, 0, 9.56]], "born_charges_e": [{"site": "B", "mean": -0.39}, {"site": "As", "mean": 0.39}], "infrared_active_frequencies_cm-1": [690, 696], "permittivity_that_each_adds": [0.02, 0.04], "other_optical_frequencies_cm-1": [139, 315, 665, 707], "highest_polar_longitudinal_frequency_cm-1": 699}, "measured": ["Measured on BAs (zinc blende, F-43m): highest zone-centre phonon 698 cm⁻¹ (single crystal, 294 K, Raman spectroscopy).", "Measured on BAs (zinc blende, F-43m): highest zone-centre phonon 697.7 cm⁻¹ (single crystal, Raman spectroscopy).", "Measured on BAs (F-43m): refractive index 3.04 (at 908 nm, Fabry-Perot interference).", "Measured on BAs (zincblende, F-43m): refractive index 3.04 (at 908 nm).", "Measured on BAs (zincblende, F-43m): refractive index 3.29 (298 K).", "Measured on BAs (zinc blende, F-43m): zone-centre LO phonon 714 cm⁻¹ (Raman scattering)."], "ground_state": {"method": "r²SCAN", "program": "dft", "energy_above_hull_meV_per_atom": 30, "magnetic_order": "none"}, "notes_on_the_results": {"notes": ["The k-mesh may be coarse for the vibrations. It wasn't refined further, since a small error in their forces would change the static permittivity by under 4%.", "Of the 0.06 that the ions add to the mean permittivity, 0.04 comes from the vibration at 696 cm⁻¹ (kinetic energy 87% B and 13% As) and 0.02 from that at 690 cm⁻¹ (87% B and 13% As). The polar vibrations' mean frequency, weighted by what each adds and taken over inverse squares, is 694 cm⁻¹.", "The lowest optical vibration's kinetic energy is 90% As and 10% B, and the highest one's 100% B.", "The remaining notes are on the crystal's structure and ground state.", "Another structure of this formula, a measured one (COD 9008833) in space group F-43m, lies 12 meV per atom below the crystal."]}, "run_times": {"this_property": ["r²SCAN DFPT Γ-point phonons, permittivity and Born charges with their ground state (4 atoms, 320 k-points, 847-point k-mesh for the density and further k-points of its own for the field's response): 34 s on 4 vCPUs (AMD EPYC)."]}}